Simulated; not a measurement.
{"formula": "VNi2Pt8", "space_group": "C2/m", "property": "relaxed structure and formation energy", "method": {"name": "r²SCAN", "program": "our DFT code", "known_error": "On magnetic metals in our tests, it missed measured formation enthalpies by 0.08 eV per atom and volumes by 2% on average. Its competing phases and elements may have used any of our builds. Put on one zero, their energies agreed within 0.13 meV per atom in nine of ten, but about one magnetic run in fifty ended in another state."}, "notes": ["A learned potential took the relaxation's first steps, and DFT finished it. No distortion of lower symmetry was looked for, except any that an order of spins or orbitals brings, so the crystal may be unstable against one.", "The values with spin–orbit coupling rest on a further run, with no atom moved and the spins started along c. All the others leave it out. In our tests on six compounds, our DFT code and VASP differed by 0.01 eV per atom on average in the coupling's effect on the formation energy.", "The hull is built from a list of measured and predicted phases of these elements, in the same method. Most of those were relaxed by a learned potential and then loosely by DFT, which in a few left the potential's cell as it was.", "In our tests the cohesive energies of 22 transition metals missed by 0.4 eV per atom on average, and a compound carries its elements' errors in proportion.", "The states at the Fermi level are averaged over about 0.1 eV.", "A label such as Pt1 counts that element's sites, in the structure's order.", "The formation energy is relative to bcc V, ferromagnetic fcc Ni and fcc Pt.", "Our list of phases has no other structure of this formula, so none was compared.", "r²SCAN can give a metal moments that are too large, or that the real one lacks, and can choose the wrong order."], "structure": {"cell": {"a": 13.822, "b": 3.89, "c": 6.132, "beta": 106.24}, "sites": [["V", "2a", 0, 0, 0], ["Ni", "4i", 0.2761, 0, 0.366], ["Pt", "4i", 0.0977, 0, 0.4488], ["Pt", "4i", 0.1815, 0, 0.9174], ["Pt", "4i", 0.3633, 0, 0.8143], ["Pt", "4i", 0.4527, 0, 0.2721]], "relaxed_in": "r²SCAN", "before_relaxation": {"source": "a calculated one from the Alexandria database", "space_group": "C2/m", "cell": {"a": 13.933, "b": 3.91, "c": 6.171, "beta": 106.25}, "sites": [["V", "2a", 0, 0, 0], ["Ni", "4i", 0.2753, 0, 0.3693], ["Pt", "4i", 0.0965, 0, 0.4476], ["Pt", "4i", 0.1811, 0, 0.9152], ["Pt", "4i", 0.3635, 0, 0.8161], ["Pt", "4i", 0.4541, 0, 0.2696]]}}, "values": {"formation_energy_eV_per_atom": -0.239, "energy_above_hull_meV_per_atom": 32, "cohesive_energy_eV_per_atom": 5.64, "band_gap_eV": 0.0, "states_at_fermi_level_per_eV_per_atom": 0.99, "unenhanced_sommerfeld_coefficient_mJ_per_K2_per_mol_of_atoms": 2.34, "density_g_per_cm3": 18.14, "volume_Å3_per_atom": 14.39, "magnetic_order": "ferrimagnetic", "kind_of_order_is_decided_in_this_method": true, "net_moment_μB_per_formula_unit": 1.85, "formation_energy_with_spin_orbit_eV_per_atom": -0.228, "band_gap_with_spin_orbit_eV": 0.0, "states_at_fermi_level_with_spin_orbit_per_eV_per_atom": 0.99, "dimensions_of_bonding": 3, "is_polar": false, "nearest_neighbours_Å": {"Ni–Pt": 2.65, "V–Pt": 2.7}, "neighbours": {"V": "12 Pt at 2.70 to 2.76 Å [cuboctahedron]", "Ni": "10 Pt at 2.65 to 2.78 Å and 2 Ni at 2.77 Å [cuboctahedron]", "Pt1": "3 Ni at 2.65 Å, 8 Pt at 2.68 to 2.94 Å and 1 V at 2.71 Å [cuboctahedron]", "Pt2": "1 V at 2.70 Å, 3 Ni (1 at 2.70 and 2 at 2.78 Å) and 8 Pt at 2.71 to 2.78 Å [cuboctahedron]", "Pt3": "3 Ni (1 at 2.67 and 2 at 2.74 Å), 7 Pt at 2.68 to 2.76 Å and 2 V at 2.73 Å [cuboctahedron]", "Pt4": "1 Ni at 2.66 Å, 9 Pt at 2.71 to 2.80 Å and 2 V at 2.76 Å [cuboctahedron]"}, "shortest_distances_of_other_pairs_Å": {"V–Ni": 3.85, "V–V": 3.89}, "lowest_mixture_of_other_formulas": [{"formula": "NiPt2", "space_group": "I4/mmm", "share_of_atoms": 0.455, "formation_energy_eV_per_atom": -0.125, "structure_is_from": "Alexandria"}, {"formula": "VPt5", "space_group": "Cmmm", "share_of_atoms": 0.364, "formation_energy_eV_per_atom": -0.39, "structure_is_from": "Alexandria"}, {"formula": "VNiPt4", "space_group": "Cmmm", "share_of_atoms": 0.182, "formation_energy_eV_per_atom": -0.4, "structure_is_by_analogy": true}], "energy_above_that_mixture_meV_per_atom": 32}, "run_times": {"relaxation_and_ground_state": ["The learned potential PET-OMat, first guess at the structure, which DFT may not use (11 atoms): 9 s on 4 vCPUs (Intel Xeon).", "Our DFT code, r²SCAN single point (11 atoms, 72 k-points, spin-polarised): 9.4 min on 4 vCPUs (Intel Xeon).", "Our DFT code, r²SCAN relaxation (11 atoms, 240 k-points, spin-polarised, 5 steps): 28 s on 16 vCPUs (Intel Xeon).", "Our DFT code, r²SCAN single point (11 atoms, 336 k-points, light settings): 29 s on 4 vCPUs (Intel Xeon).", "Our DFT code, r²SCAN single point, 16 runs (spin-polarised): from 11 s (11 atoms, 384 k-points, light settings) to 2.1 min (22 atoms, 192 k-points, light settings) on 16 vCPUs, summing to 13 min.", "Our DFT code, r²SCAN single point with band energies (11 atoms, 600 k-points, bands at 404 k-points, spin-polarised): 27 s on 16 vCPUs (AMD EPYC).", "Our DFT code, r²SCAN single point with density of states (11 atoms, 135 k-points, 1,080-point k-mesh for the density of states, spin-polarised): 22 s on 16 vCPUs (Intel Xeon).", "Our DFT code, r²SCAN+SOC single point with density of states (11 atoms, 135 k-points, 1,080-point k-mesh for the density of states): 4.0 min on 16 vCPUs (Intel Xeon).", "Together these used 5.6 vCPU-hours."]}}